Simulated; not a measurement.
{"formula": "Sr6Ir5O15", "space_group": "R32", "property": "electric field gradients and quadrupole couplings", "method": {"name": "r²SCAN", "program": "dft", "known_error": "These runs use the DFT code's usual PAW data, as the ground state did."}, "notes": ["The gradients are for atoms at rest. Vzz is the tensor's principal value of largest size. A coupling is the size of eQVzz/h, for the isotope's tabulated quadrupole moment Q (Stone, IAEA, INDC(NDS)-0833, 2021). A site's number counts its element's sites in the structure's order.", "Spin–orbit coupling is left out, which can move the gradients at and beside Ir. In our tests it moved some heavy elements' by next to nothing, and Bi's in Bi₂Se₃ by over half.", "The gradient at Ir depends on how its open d shell is filled, which spin–orbit coupling, left out here, can change. In our tests on four salts of Fe with nearly degenerate d orbitals, the splittings were mostly 1.6 to 3 times too large.", "The remaining notes are on the crystal's structure and ground state.", "The magnetic orders were compared without spin–orbit coupling, which is strong on Ir, and can change which is lowest.", "r²SCAN can choose the wrong magnetic order, or give one to a crystal that really has none."], "caution": "The crystal's structure or ground state is in some doubt; see the notes after the results.", "structure": {"cell": {"a": 9.604, "c": 13.398}, "sites": [["Sr", "9d", 0.6459, 0, 0], ["Sr", "9e", 0.3245, 0, 0.5], ["Ir", "3a", 0, 0, 0], ["Ir", "6c", 0, 0, 0.2113], ["Ir", "6c", 0, 0, 0.4061], ["O", "9e", 0.8317, 0, 0.5], ["O", "18f", 0.016, 0.1747, 0.6879], ["O", "18f", 0.038, 0.8705, 0.1086]], "relaxed_in": "r²SCAN", "starting_structure": "a guess, made by putting other elements into another crystal's structure, and relaxing or resizing it with learned potentials"}, "values": {"sites": {"Sr1": {"Vzz_1e21_V_per_m2": 5.45, "asymmetry": 0.11, "isotope": "87Sr", "quadrupole_coupling_size_MHz": 40.2, "highest_NQR_line_MHz": 6.7}, "Sr2": {"Vzz_1e21_V_per_m2": -7.26, "asymmetry": 0.36, "isotope": "87Sr", "quadrupole_coupling_size_MHz": 53.5, "highest_NQR_line_MHz": 8.83}, "Ir1": {"Vzz_1e21_V_per_m2": 9.5, "asymmetry": 0.8, "Vzz_axis": "at 15° to its shortest bond (to O)", "isotope": "191Ir", "quadrupole_coupling_size_MHz": 188, "highest_NQR_line_MHz": 103}, "Ir2": {"Vzz_1e21_V_per_m2": 17.2, "asymmetry": 0.12, "Vzz_axis": "along c", "isotope": "191Ir", "quadrupole_coupling_size_MHz": 340, "highest_NQR_line_MHz": 170}, "Ir3": {"Vzz_1e21_V_per_m2": 30.3, "asymmetry": 0.01, "Vzz_axis": "along c", "isotope": "191Ir", "quadrupole_coupling_size_MHz": 599, "highest_NQR_line_MHz": 299}, "O1": {"Vzz_1e21_V_per_m2": -11.5, "asymmetry": 0.01, "isotope": "17O", "quadrupole_coupling_size_MHz": 7.14, "highest_NQR_line_MHz": 2.14}, "O2": {"Vzz_1e21_V_per_m2": -10.8, "asymmetry": 0.1, "isotope": "17O", "quadrupole_coupling_size_MHz": 6.67, "highest_NQR_line_MHz": 2.0}, "O3": {"Vzz_1e21_V_per_m2": -10.7, "asymmetry": 0.38, "isotope": "17O", "quadrupole_coupling_size_MHz": 6.61, "highest_NQR_line_MHz": 1.93}}}, "ground_state": {"method": "r²SCAN", "program": "dft", "energy_above_hull_meV_per_atom": 46, "magnetic_order": "ferromagnetic", "kind_of_order_is_decided_in_this_method": false}, "notes_on_the_results": {"notes": ["By Löwdin's projections in the DFT code, Ir1's d orbitals hold 7.12 electrons, and dxy + dx²−y² − (dxz + dyz)/2 − dz² is +0.31, with z along the axis of Vzz; Ir2's d orbitals hold 7.25 electrons, and dxy + dx²−y² − (dxz + dyz)/2 − dz² is +0.46, with z along the axis of Vzz; Ir3's d orbitals hold 7.18 electrons, and dxy + dx²−y² − (dxz + dyz)/2 − dz² is +0.48, with z along the axis of Vzz. These counts move charge from anions to cations, so they compare only between sites with like neighbours, and to about 0.03 electron. A positive imbalance makes Vzz more positive, but uneven p orbitals, which aren't counted, often outweigh it.", "The gradient at Ir1, Ir2 and Ir3 is less sure than the known error says.", "The gradients are those of the magnetic state, whose order, uneven filling of the orbitals or slight distortion can give a site a gradient or an asymmetry that the structure's symmetry forbids. Where it makes a site's atoms differ, the largest is given. Vzz runs from −7.26 to −6.90 at Sr2 and from −10.7 to −8.2 at O3. An NQR line leaves out the hyperfine field of that order, which would split it.", "The remaining notes are on the crystal's structure and ground state.", "The magnetic order is undecided, since the lowest states are too close to rank with confidence. The spins lie 7.1 Å or more apart and hardly couple, so they would be paramagnetic at all but the lowest temperatures.", "A distortion to a lower symmetry strains the crystal by up to 0.2% and shifts atoms by up to 0.05 Å, which is averaged out in the structure that is given.", "Without a U, the gap in r²SCAN of a compound with moments on an open d shell can be several times too narrow.", "We don't give the band gap with spin–orbit coupling, which is in doubt."]}, "run_times": {"this_property": ["r²SCAN single point with electric field gradients (26 atoms, 120 k-points, spin-polarised): 65 s on 16 vCPUs (Intel Xeon).", "r²SCAN single point (26 atoms, 120 k-points, spin-polarised): 84 s on 16 vCPUs (AMD EPYC).", "Together these used 40 vCPU-minutes."]}}